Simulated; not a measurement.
{"formula": "TaNb12Al3", "space_group": "Pmmm", "property": "Bader charges", "method": {"name": "r²SCAN, with Bader's analysis of the density", "program": "our DFT code", "known_error": "In our tests on over 100 crystals, our DFT code's and VASP's mean charges of an element differed by 0.01 e in the median, and by about 0.3 e at most, in perchlorates, where our DFT code's match a calculation with all the electrons."}, "notes": ["Sites are numbered by element in the order of the structure's list, and are given only where an element's atoms differ by 0.05 e or more.", "A Bader charge is not an oxidation state: in a salt it's usually smaller, and in an alloy it also counts how the atoms share the space.", "Our own script averages the atoms' charges, and gives any maximum of the density on a bond between two like atoms of a non-metal or metalloid to those atoms.", "Electrons between the atoms, as in an electride, count as an atom's unless the density has a maximum there.", "The values leave out spin–orbit coupling."], "values": {"mean_charges_e": {"Ta": -0.44, "Nb": 0.11, "Al": -0.3}, "charges_of_unlike_sites_e": {"Nb1": 0.12, "Nb2": 0.09, "Nb3": 0.15, "Nb4": 0.04, "Nb5": 0.13, "Al1": -0.17, "Al2": -0.36}, "mean_basin_volumes_Å3": {"Ta": 19.9, "Nb": 17.9, "Al": 15.9}}, "structure": {"cell": {"a": 5.185, "b": 5.245, "c": 10.383}, "sites": [["Ta", "1a", 0, 0, 0], ["Nb", "2k", 0.2485, 0.5, 0], ["Nb", "2l", 0.2408, 0.5, 0.5], ["Nb", "2s", 0.5, 0, 0.1268], ["Nb", "2s", 0.5, 0, 0.3766], ["Nb", "4u", 0, 0.2465, 0.2524], ["Al", "1c", 0, 0, 0.5], ["Al", "2t", 0.5, 0.5, 0.2513]], "relaxed_in": "r²SCAN", "starting_structure": "a calculated one from the Alexandria database"}, "ground_state": {"method": "r²SCAN", "program": "our DFT code", "energy_above_hull_meV_per_atom": 7, "magnetic_order": "none"}, "run_times": {"this_property": ["Our DFT code, r²SCAN single point with Bader charges (16 atoms, 320 k-points): 25 s on 16 vCPUs (AMD EPYC)."]}}